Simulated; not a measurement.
{"series": "Core levels after a step on bare Mo(110): TiCl₄ loses one Cl after another, the first as it arrives from the gas", "what_changes": "the number of ligands already lost", "about": "These values are gathered from the members' own records, and the series may have further members that aren't given here. A pair of members is compared in the methods that have both. The methods disagree on it if two put it in opposite orders, each by more than any stated margin, and it's otherwise too close to tell if one is within that margin. Signs are counted likewise. A percentage is null where the mean size is within the margin. Agreement between methods doesn't show that they're right.", "quantities": [{"quantity": "Ti 2p3/2 binding energy from the Fermi level, in eV", "methods_and_checks": ["Plane-wave PAW DFT in VASP 6.6.1, as the difference of total energies with and without a core hole, corrected on a surface for the hole's periodic images. Each functional takes the same structure, which r²SCAN+rVV10 in our DFT code relaxed, mostly from a learned potential's proposal. Each element's binding energies are tied to one measured line, so the functionals' agreement on their size shows little, and it's their changes between members that test them. The runs have a frozen core, and on our test molecules r²SCAN's 2p shifts of Al, Si, P and S were on average 6 to 7% larger than all-electron PySCF's, by up to 0.6 eV, and some metals' were off by as large a share or more. A small shift whose initial- and final-state parts nearly cancel can be off by a larger one. A member with unlike atoms of an element gives the sort that its note names. Unless the quantity names an element, that atom can be of another element from one member to the next, as the one that binds comes first. Outside metals each face has its own zero, its vacuum level, so a change of binding energy between faces includes that of their potentials, and spectra wouldn't show it as it stands. Members can differ in their site and coverage, and their own records have the known errors."], "members": [{"member": "0", "note": "2p3/2 of Ti in Cl3Ti, bonded to 3 Cl, and to 3 Mo of the surface; its own record has a doubt; its sort is unchecked against measurements. The runs have no spin, and for such a Ti cases with and without spin compare poorly.", "RPBE": 454.11, "PBEsol": 454.11}, {"member": "1", "note": "2p3/2 of Ti in Cl2Ti, bonded to 2 Cl, and to 4 Mo of the surface; its own record has a doubt; its sort is unchecked against measurements. The runs have no spin, and for such a Ti cases with and without spin compare poorly.", "RPBE": 453.98, "PBEsol": 453.98}, {"member": "2", "note": "2p3/2 of Ti in ClTi, bonded to Cl, and to 4 Mo of the surface; its own record has a doubt; its sort is unchecked against measurements. The runs have no spin, and for such a Ti cases with and without spin compare poorly.", "RPBE": 453.87, "PBEsol": 453.87}]}, {"quantity": "Cl 2p3/2 binding energy from the Fermi level, in eV", "methods_and_checks": ["Plane-wave PAW DFT in VASP 6.6.1, as the difference of total energies with and without a core hole, corrected on a surface for the hole's periodic images. Each functional takes the same structure, which r²SCAN+rVV10 in our DFT code relaxed, mostly from a learned potential's proposal. Each element's binding energies are tied to one measured line, so the functionals' agreement on their size shows little, and it's their changes between members that test them. The runs have a frozen core, and on our test molecules r²SCAN's 2p shifts of Al, Si, P and S were on average 6 to 7% larger than all-electron PySCF's, by up to 0.6 eV, and some metals' were off by as large a share or more. A small shift whose initial- and final-state parts nearly cancel can be off by a larger one. A member with unlike atoms of an element gives the sort that its note names. Unless the quantity names an element, that atom can be of another element from one member to the next, as the one that binds comes first. Outside metals each face has its own zero, its vacuum level, so a change of binding energy between faces includes that of their potentials, and spectra wouldn't show it as it stands. Members can differ in their site and coverage, and their own records have the known errors."], "members": [{"member": "0", "note": "2p3/2 of Cl, bonded to 3 Mo of the surface; its sort is unchecked against measurements", "r²SCAN": 199.38, "RPBE": 199.41, "PBEsol": 199.44}, {"member": "1", "note": "2p3/2 of Cl, bonded to 3 Mo of the surface; its sort is unchecked against measurements", "r²SCAN": 199.35, "RPBE": 199.38, "PBEsol": 199.42}, {"member": "2", "note": "2p3/2 of Cl, bonded to 3 Mo of the surface; its sort is unchecked against measurements", "r²SCAN": 199.35, "RPBE": 199.38, "PBEsol": 199.42}], "agreement": {"margin": 0.1, "all methods": {"on_each_member's_sign": {"agree": 3, "disagree": 0}, "on_each_pair's_order": {"agree": 0, "disagree": 0, "too_close_to_tell": 3}}, "RPBE against r²SCAN": {"on_each_member's_sign": {"agree": 3, "disagree": 0}, "on_each_pair's_order": {"agree": 0, "disagree": 0, "too_close_to_tell": 3}, "mean_difference": 0.03, "mean_absolute_difference_as_percent_of_the_mean_size": 0.0, "mean_absolute_difference_in_changes_between_members_as_percent_of_their_mean_size": null}, "PBEsol against r²SCAN": {"on_each_member's_sign": {"agree": 3, "disagree": 0}, "on_each_pair's_order": {"agree": 0, "disagree": 0, "too_close_to_tell": 3}, "mean_difference": 0.0667, "mean_absolute_difference_as_percent_of_the_mean_size": 0.0, "mean_absolute_difference_in_changes_between_members_as_percent_of_their_mean_size": null}}}, {"quantity": "shift from the substrate's own line, of a surface atom that the species has changed, in eV", "methods_and_checks": ["Plane-wave PAW DFT in VASP 6.6.1, as the difference of total energies with and without a core hole, corrected on a surface for the hole's periodic images. Each functional takes the same structure, which r²SCAN+rVV10 in our DFT code relaxed, mostly from a learned potential's proposal. Each element's binding energies are tied to one measured line, so the functionals' agreement on their size shows little, and it's their changes between members that test them. The runs have a frozen core, and on our test molecules r²SCAN's 2p shifts of Al, Si, P and S were on average 6 to 7% larger than all-electron PySCF's, by up to 0.6 eV, and some metals' were off by as large a share or more. A small shift whose initial- and final-state parts nearly cancel can be off by a larger one. A member with unlike atoms of an element gives the sort that its note names. Unless the quantity names an element, that atom can be of another element from one member to the next, as the one that binds comes first. Outside metals each face has its own zero, its vacuum level, so a change of binding energy between faces includes that of their potentials, and spectra wouldn't show it as it stands. Members can differ in their site and coverage, and their own records have the known errors."], "members": [{"member": "0", "note": "3d5/2 of surface Mo bonded to 10 Mo, and to Cl of the species; its sort is unchecked against measurements", "r²SCAN": -0.15, "RPBE": -0.17, "PBEsol": -0.16}, {"member": "1", "note": "3d5/2 of surface Mo bonded to 10 Mo, and to Cl of the species; its sort is unchecked against measurements", "r²SCAN": -0.18, "RPBE": -0.19, "PBEsol": -0.18}, {"member": "2", "note": "3d5/2 of surface Mo bonded to 10 Mo, and to Cl of the species; its sort is unchecked against measurements", "r²SCAN": -0.12, "RPBE": -0.14, "PBEsol": -0.13}], "agreement": {"margin": 0.1, "all methods": {"on_each_member's_sign": {"agree": 3, "disagree": 0}, "on_each_pair's_order": {"agree": 0, "disagree": 0, "too_close_to_tell": 3}}, "RPBE against r²SCAN": {"on_each_member's_sign": {"agree": 3, "disagree": 0}, "on_each_pair's_order": {"agree": 0, "disagree": 0, "too_close_to_tell": 3}, "mean_difference": -0.0167, "mean_absolute_difference_as_percent_of_the_mean_size": 11.1, "mean_absolute_difference_in_changes_between_members_as_percent_of_their_mean_size": null}, "PBEsol against r²SCAN": {"on_each_member's_sign": {"agree": 3, "disagree": 0}, "on_each_pair's_order": {"agree": 0, "disagree": 0, "too_close_to_tell": 3}, "mean_difference": -0.00667, "mean_absolute_difference_as_percent_of_the_mean_size": 4.4, "mean_absolute_difference_in_changes_between_members_as_percent_of_their_mean_size": null}}}]}